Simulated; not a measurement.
{"formula": "Sc5Cu4Zn", "space_group": "P4/mmm", "property": "relaxed structure and formation energy", "method": {"name": "r²SCAN", "program": "dft", "known_error": "On alloys and other crystals with few anions or none in our tests, it missed measured formation enthalpies by 0.05 eV per atom and volumes by 1.5% on average. Its competing phases and elements may have used any of our builds. Put on one zero, their energies agreed within 0.13 meV per atom in nine of ten, but about one magnetic run in fifty ended in another state."}, "notes": ["A learned potential took the relaxation's first steps, and DFT finished it. No distortion of lower symmetry was looked for, except any that an order of spins or orbitals brings, so the crystal may be unstable against one.", "The hull is built from a list of measured and predicted phases of these elements, in the same method. Most of those were relaxed by a learned potential and then loosely by DFT, which in a few left the potential's cell as it was.", "In our tests the cohesive energies of 22 transition metals missed by 0.4 eV per atom on average, and a compound carries its elements' errors in proportion.", "The states at the Fermi level are averaged over about 0.1 eV.", "A label such as Sc1 counts that element's sites, in the structure's order.", "The formation energy is relative to hcp Sc (ferromagnetic in r²SCAN, unlike the real metal; the moments lower that metal by about 40 meV per Sc atom), fcc Cu and hcp Zn.", "Our list of phases has no other structure of this formula, so none was compared."], "values": {"formation_energy_eV_per_atom": -0.296, "energy_above_hull_meV_per_atom": 1, "cohesive_energy_eV_per_atom": 4.01, "band_gap_eV": 0.0, "states_at_fermi_level_per_eV_per_atom": 0.64, "unenhanced_sommerfeld_coefficient_mJ_per_K2_per_mol_of_atoms": 1.51, "density_g_per_cm3": 5.24, "volume_Å3_per_atom": 17.26, "magnetic_order": "none", "dimensions_of_bonding": 3, "is_polar": false, "nearest_neighbours_Å": {"Sc–Cu": 2.79, "Sc–Zn": 2.87}, "neighbours": {"Sc1": "8 Cu at 2.80 Å and 6 Sc (2 at 3.22 and 4 at 3.25 Å)", "Sc2": "8 Cu (4 at 2.81 and 4 at 2.82 Å) and 6 Sc (1 at 3.21, 1 at 3.22 and 4 at 3.25 Å)", "Sc3": "4 Cu at 2.79 Å, 4 Zn at 2.87 Å and 6 Sc (1 at 3.21, 4 at 3.25 and 1 at 3.45 Å)", "Cu1": "8 Sc (4 at 2.80 and 4 at 2.81 Å) and 6 Cu (1 at 3.21, 1 at 3.24 and 4 at 3.25 Å)", "Cu2": "8 Sc (4 at 2.79 and 4 at 2.82 Å), 5 Cu (1 at 3.24 and 4 at 3.25 Å) and 1 Zn at 3.30 Å", "Zn": "8 Sc at 2.87 Å, 4 Zn at 3.25 Å and 2 Cu at 3.30 Å"}, "lowest_mixture_of_other_formulas": [{"formula": "ScCu", "space_group": "Pm-3m", "share_of_atoms": 0.8, "formation_energy_eV_per_atom": -0.27, "structure_is_from": "the Materials Project"}, {"formula": "ScZn", "space_group": "Pm-3m", "share_of_atoms": 0.2, "formation_energy_eV_per_atom": -0.407, "structure_is_from": "the Materials Project"}], "energy_above_that_mixture_meV_per_atom": 1}, "structure": {"cell": {"a": 3.253, "c": 16.305}, "sites": [["Sc", "1a", 0, 0, 0], ["Sc", "2g", 0, 0, 0.1974], ["Sc", "2g", 0, 0, 0.3943], ["Cu", "2h", 0.5, 0.5, 0.0984], ["Cu", "2h", 0.5, 0.5, 0.2974], ["Zn", "1d", 0.5, 0.5, 0.5]], "relaxed_in": "r²SCAN", "before_relaxation": {"source": "a calculated one from the Alexandria database", "space_group": "P4/mmm", "cell": {"a": 3.26, "c": 16.55}, "sites": [["Sc", "1a", 0, 0, 0], ["Sc", "2g", 0, 0, 0.1985], ["Sc", "2g", 0, 0, 0.3956], ["Cu", "2h", 0.5, 0.5, 0.099], ["Cu", "2h", 0.5, 0.5, 0.2979], ["Zn", "1d", 0.5, 0.5, 0.5]]}}, "notes_on_the_results": {"notes": ["The relaxed crystal is itself among the listed phases, one from Alexandria.", "No lower state came from starting with parallel spins."]}, "run_times": {"relaxation_and_ground_state": ["The learned potential PET-MAD, first guess at the structure, which DFT may not use (10 atoms): 12 s on 4 vCPUs (AMD EPYC).", "r²SCAN single point, 5 runs (10 atoms): from 11 s (256 k-points, light settings) to 20 s (256 k-points, spin-polarised, light settings) on 4 vCPUs (AMD EPYC), summing to 78 s.", "r²SCAN relaxation, 2 runs (10 atoms, 4 steps): 9 s (256 k-points) and 10 s (484 k-points) on 16 vCPUs (AMD EPYC).", "r²SCAN single point with band energies (10 atoms, 288 k-points, bands at 141 k-points): 11 s on 16 vCPUs (AMD EPYC).", "Together these used 14 vCPU-minutes."]}}